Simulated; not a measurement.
{"formula": "LaY2Co9", "space_group": "R-3m", "property": "band gap", "method": {"name": "HSE06, without phonons or spin–orbit coupling", "program": "dft", "known_error": "In our tests HSE06 closed several narrow gaps, of up to 0.3 eV, and an optical one of 0.75 eV. A zero can also be false where the real crystal has a lower symmetry."}, "notes": ["The remaining notes are on the crystal's structure and ground state.", "r²SCAN puts the magnetic metals Cr, Fe and Co too low in energy beside many of their compounds, so one that has been made can seem unstable, most of all where that element is among its competing phases.", "r²SCAN can give a metal moments that are too large, or that the real one lacks, and can choose the wrong order."], "structure": {"cell": {"a": 5.148, "c": 23.709}, "sites": [["La", "3a", 0, 0, 0], ["Y", "6c", 0, 0, 0.1424], ["Co", "3b", 0, 0, 0.5], ["Co", "6c", 0, 0, 0.3267], ["Co", "18h", 0.1712, 0.8288, 0.2511]], "relaxed_in": "r²SCAN", "starting_structure": "a calculated one from the Alexandria database"}, "values": {"band_gap_eV": 0.0}, "ground_state": {"method": "r²SCAN", "program": "dft", "energy_above_hull_meV_per_atom": 72, "band_gap_eV": 0.0, "magnetic_order": "ferromagnetic"}, "notes_on_the_results": {"notes": ["Neither spin has a gap at the Fermi level in HSE06."]}, "run_times": {"this_property": ["HSE06 single point with band energies (12 atoms, 108 k-points, bands at 10 k-points, spin-polarised): 2.6 min on 16 vCPUs (AMD EPYC).", "HSE06 single point (12 atoms, 108 k-points, spin-polarised): 82 s on 16 vCPUs (AMD EPYC).", "Together these used 64 vCPU-minutes."]}}